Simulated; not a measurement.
{"title": "CH₃* + H* → CH₄(g), at two bonded surface atoms (Ga–CH₃ and N–H) on Al₀.₂₅Ga₀.₇₅N(10-10)", "sort": "recombinative desorption", "process": "epitaxy on Al₀.₂₅Ga₀.₇₅N from the vapour, or its doping, pretreatment or contamination", "equation": "CH₃* + H* → CH₄(g)", "surface": "Al₀.₂₅Ga₀.₇₅N(10-10): the unreconstructed m-plane. It is clean but for the reacting site. The site is two bonded surface atoms (Ga and N), of which the first bears CH₃ and the second H. In the equation, * marks a group on the surface.", "series": [{"series": "recombinative desorption, as the crystal changes (reaction: CH₃* + H* → CH₄(g); face: (10-10); cover of the other sites: none; site: two bonded surface atoms)", "what_changes": "the crystal", "here": "Al₀.₂₅Ga₀.₇₅N, at two bonded surface atoms (Ga–CH₃ and N–H)"}, {"series": "recombinative desorption, as the reaction changes (crystal: Al₀.₂₅Ga₀.₇₅N; face: (10-10); cover of the other sites: none; site: two bonded surface atoms)", "what_changes": "the reaction", "here": "CH₃* + H* → CH₄(g), at two bonded surface atoms (Ga–CH₃ and N–H)"}], "method": {"slab": "The slab has 6 atomic layers, and was built at the weighted mean of the r²SCAN+rVV10 lattice constants of GaN and AlN. Its atoms are in one fixed random arrangement, apart from the site's, and other arrangements would give other values. Its lowest two layers are held, as is the underside's ending of H. The top's reconstruction and cover were chosen, and weren't tested against others. For this record DFT relaxed all but the 48 held atoms of the slab's 117 (Al₁₁Ga₃₇CH₂₀N₄₈), in a periodic cell of 12.63 by 10.25 Å at 90° (1.29 nm²) that is 25 Å high.", "dft": "Plane-wave PAW DFT in our DFT code, with a cutoff of 510 eV (around which the plane waves fade out), a 2×2 mesh of k-points shifted from Γ by 0.5 and 0.5 of a step, Gaussian smearing of 0.02 eV and a dipole correction. Each gas is one molecule in a box, at the same cutoff. Structures were converged on r²SCAN+rVV10's own forces, to 0.03 eV/Å unless a doubt says otherwise, by our optimiser, in which a learned potential only chooses the next point. Each energy is then a single point with a search for lower electronic states, magnetic ones included. The values in HSE06-D3(BJ), rev-vdW-DF2, RPBE and ωB97M-V are such single points on r²SCAN+rVV10's structures, and not those methods' own minima or saddles. RPBE has no dispersion term, so can put a state that dispersion binds, as it does a large adsorbed molecule, far too high.", "search": "Paths were searched with the potential PET-MAD (PET-MAD-S 1.6, learned from r²SCAN without spin), with D3(BJ) added. From 1 choice of reacting atoms it relaxed 96 poses with the bonds half made, tried to climb from 2 of them to saddles, and drove the bonds from 10 other starts, and found 12 paths, repeats included. One of the lowest paths was then tried in DFT. Each saddle has a negative curvature in DFT, and was followed down on both sides. A lower path, or another reaction altogether, may exist.", "zero_point_terms": "They are harmonic, from the vibrations of 11 atoms at and around the reacting bonds, with all the others held. Each is for r²SCAN+rVV10's own states, and needn't suit a method whose value is between others.", "warnings": "The optimiser's points go through the program's interface for dynamics, which can warn of a trajectory's energy whenever the search jumps to an unrelated structure. A real change of electronic state at a given structure shows against its single point, and is then listed as a doubt."}, "known_errors": ["This sort of step missed our check against measurements. Against 6 measured barriers to the desorption of H₂ from Si, Ge and diamond, and of HCl and HBr from Ge, with zero-point terms added and the lowest of our mechanisms for each, r²SCAN+rVV10 was off by 0.33 eV on average (15% of their mean size), and too high in 4. On the same structures the error was 0.34 eV (15%) in HSE06-D3(BJ), 0.43 eV (19%) in rev-vdW-DF2, 0.49 eV (21%) in RPBE. Of 8 differences over 0.3 eV between those cases, r²SCAN+rVV10 had the right sign in 8, and was off by 0.63 eV (39%) on average. Most of the references rest on desorption peaks with an assumed prefactor, and are uncertain by about 15%. The largest misses, on diamond, are each for one mechanism. ", "In 94 random steps of this kind, a second search with two to four times the tries found a path more than 0.1 eV lower, or one with no barrier, in 6, where barriers averaged 1.0 eV. Six slower ones hadn't ended, and neither search can find a mechanism that wasn't among its routes.", "On our structures, mostly of non-metals, VASP's single points repeated 133 of r²SCAN+rVV10's barriers to 0.008 eV on average (1% of their mean size), and 159 reaction energies to 0.012 eV (1%). A finer k-mesh moved such values by under 0.01 eV on average (under 1%), and by 0.17 eV at most.", "Energies are electronic ones, extrapolated to no smearing, with no zero-point, thermal or entropy terms and no spin–orbit coupling. They hold for this slab and coverage, and the slab's size wasn't varied for this case."], "reacting_bonds": {"site_and_mechanism": "the two groups join and leave", "bonds_to_form": ["C114–H113"], "bonds_to_break": ["Ga2–C114", "N6–H113"]}, "outcome": "One saddle was found on the path.", "values": [{"quantity": "barrier", "definition": "The energy of the saddle less that of the surface before the step.", "eV": {"r²SCAN+rVV10": 2.4, "HSE06-D3(BJ)": 2.46, "rev-vdW-DF2": 2.34, "RPBE": 2.37, "ωB97M-V": 2.61}, "agreement": "The slab's 4 methods with dispersion span 0.27 eV, or 11% of r²SCAN+rVV10's value.", "zero_point_term_to_add_eV": {"r²SCAN+rVV10": -0.14}}, {"quantity": "reverse barrier", "definition": "The energy of the saddle less that of the path's end.", "eV": {"r²SCAN+rVV10": 0.98, "HSE06-D3(BJ)": 0.99, "rev-vdW-DF2": 1.01, "RPBE": 1.12, "ωB97M-V": 1.13}, "agreement": "The slab's 4 methods with dispersion span 0.15 eV, or 15% of r²SCAN+rVV10's value.", "zero_point_term_to_add_eV": {"r²SCAN+rVV10": -0.11}}, {"quantity": "reaction energy", "definition": "The energy of the products apart less that of the surface before the step. It's negative where the step releases energy. The surface after is the lowest of 2 relaxed forms.", "eV": {"r²SCAN+rVV10": 1.69, "HSE06-D3(BJ)": 1.77, "rev-vdW-DF2": 1.53, "RPBE": 1.13, "ωB97M-V": 1.77}, "agreement": "The slab's 4 methods with dispersion agree on the sign, and span 0.24 eV, or 14% of r²SCAN+rVV10's value. RPBE, without dispersion, has the same sign as r²SCAN+rVV10.", "zero_point_term_to_add_eV": {"r²SCAN+rVV10": -0.07}}, {"quantity": "reaction energy before anything leaves", "definition": "The energy of the path's end less that of the surface before the step.", "eV": {"r²SCAN+rVV10": 1.42, "HSE06-D3(BJ)": 1.47, "rev-vdW-DF2": 1.33, "RPBE": 1.24, "ωB97M-V": 1.48}, "agreement": "The slab's 4 methods with dispersion agree on the sign, and span 0.15 eV, or 11% of r²SCAN+rVV10's value. RPBE, without dispersion, has the same sign as r²SCAN+rVV10.", "zero_point_term_to_add_eV": {"r²SCAN+rVV10": -0.04}}, {"quantity": "desorption energy of what leaves", "definition": "The energy of the products apart less that of the path's end. It includes the surface's relaxation afterwards, and no barrier to it was searched for.", "eV": {"r²SCAN+rVV10": 0.27, "HSE06-D3(BJ)": 0.3, "rev-vdW-DF2": 0.2, "RPBE": -0.11, "ωB97M-V": 0.29}, "agreement": "The slab's 4 methods with dispersion agree on the sign, and span 0.10 eV, or 37% of r²SCAN+rVV10's value. RPBE, without dispersion, has the opposite sign to r²SCAN+rVV10.", "zero_point_term_to_add_eV": {"r²SCAN+rVV10": -0.03}}], "rate_constants": {"about": "log₁₀ of rates in s⁻¹ over one saddle at one site, by harmonic transition-state theory. Each takes its method's energies, and r²SCAN+rVV10's quantum vibrations of the atoms that the zero-point terms cover, with those under 50 cm⁻¹ raised to that. The spread is that of the methods with dispersion. It isn't the whole error, since tunnelling, other paths, anharmonic motion and the other atoms' entropy are left out. None is given where a barrier is too low for the theory, or from a molecule that the method binds by under 3kT. They haven't been checked against measurements, and aren't rates of growth or etching.", "tables": [{"of": "From the surface before the step over the saddle.", "rates": [{"celsius": 700, "log10_per_second": {"r²SCAN+rVV10": 1.0, "HSE06-D3(BJ)": 0.7, "rev-vdW-DF2": 1.3, "RPBE": 1.2, "ωB97M-V": -0.1}, "spread_in_decades": 1.4}, {"celsius": 900, "log10_per_second": {"r²SCAN+rVV10": 3.0, "HSE06-D3(BJ)": 2.8, "rev-vdW-DF2": 3.3, "RPBE": 3.2, "ωB97M-V": 2.1}, "spread_in_decades": 1.2}, {"celsius": 1100, "log10_per_second": {"r²SCAN+rVV10": 4.5, "HSE06-D3(BJ)": 4.3, "rev-vdW-DF2": 4.7, "RPBE": 4.6, "ωB97M-V": 3.7}, "spread_in_decades": 1.0}]}, {"of": "Backwards from the path's end over the saddle. The molecule can desorb instead, so this doesn't rank gases by how readily they react.", "rates": [{"celsius": 700, "log10_per_second": {"r²SCAN+rVV10": null, "HSE06-D3(BJ)": 6.8, "rev-vdW-DF2": null, "RPBE": null, "ωB97M-V": 6.1}}]}]}, "states": {"about": "All of these are r²SCAN+rVV10's, unless a key names another method. An atom's number is its place in the cell, and a bonded neighbour is any atom within about 1.3 times the sum of the covalent radii, which at a saddle can be a mere contact. Energies count from the surface before the step, with any arriving gas far away. An imaginary wavenumber is from DFT's curvature along a direction that the optimiser's model gave, so its size is a lower limit. Stiff vibrations are the harmonic ones above 1300 cm⁻¹, of the atoms around the reacting bonds alone. A slab's gap and edges are those of the whole thin slab at its k-points, surface states and underside included, so they aren't the material's own. Those points omit Γ, so they can overstate even the slab's gap, and serve only to compare states. Where a molecule has no bound empty level, its LUMO is a state of its box. The dipole is the whole cell's, and is positive where its positive end is on top.", "in_order": [{"state": "the surface before the step", "is": "a minimum", "energy_eV": 0.0, "lengths_Å": {"C114–H113": 2.95, "Ga2–C114": 1.95, "N6–H113": 1.02}, "stiff_vibrations_per_cm": [1451, 1460, 3013, 3085, 3129, 3449], "bonded_neighbours_Å": {"Ga2": "C114 1.95, N23 1.97, N22 1.98, N6 1.99", "N6": "H113 1.02, Al27 1.87, Ga26 1.93, Ga2 1.99", "H113": "N6 1.02", "C114": "H115 1.09, H116 1.09, H117 1.09, Ga2 1.95"}, "bader_charges_e": {"Ga2": 1.56, "N6": -1.67, "H113": 0.35, "C114": -0.42}, "gap_eV": {"r²SCAN+rVV10": 2.83, "HSE06-D3(BJ)": 3.64}, "band_edges_from_the_vacuum_eV": {"r²SCAN+rVV10": {"highest_filled": -5.78, "lowest_empty": -2.96}, "HSE06-D3(BJ)": {"highest_filled": -6.22, "lowest_empty": -2.58}}, "dipole_e_Å": 0.39}, {"state": "the path's start", "is": "a minimum", "energy_eV": 0.0, "lengths_Å": {"C114–H113": 2.95, "Ga2–C114": 1.95, "N6–H113": 1.02}}, {"state": "the saddle", "is": "a saddle", "energy_eV": 2.4, "lengths_Å": {"C114–H113": 1.37, "Ga2–C114": 2.19, "N6–H113": 1.47}, "angles_deg": {"Ga2–C114–H113": 54, "N6–H113–C114": 158}, "imaginary_wavenumber_per_cm": 1502, "stiff_vibrations_per_cm": [1450, 1491, 1711, 2952, 3071, 3136], "bonded_neighbours_Å": {"Ga2": "H113 1.79, N23 1.90, N22 1.91, N6 1.91, C114 2.19", "N6": "Al27 1.83, Ga26 1.88, Ga2 1.91", "H113": "C114 1.37, Ga2 1.79", "C114": "H117 1.09, H115 1.09, H116 1.10, H113 1.37, Ga2 2.19"}, "bader_charges_e": {"Ga2": 1.65, "N6": -1.85, "H113": 0.34, "C114": -0.47}, "gap_eV": {"r²SCAN+rVV10": 2.84, "HSE06-D3(BJ)": 3.66}, "dipole_e_Å": 0.47}, {"state": "the path's end", "is": "a minimum", "energy_eV": 1.42, "lengths_Å": {"C114–H113": 1.09, "Ga2–C114": 2.86, "N6–H113": 2.76}, "stiff_vibrations_per_cm": [1331, 1359, 1559, 1570, 2956, 3062, 3102, 3148], "bonded_neighbours_Å": {"Ga2": "N6 1.81, N23 1.90, N22 1.90", "N6": "Ga2 1.81, Ga26 1.88, Al27 1.82", "H113": "C114 1.09", "C114": "H117 1.09, H115 1.09, H113 1.09, H116 1.10"}, "bader_charges_e": {"Ga2": 1.59, "N6": -1.84, "H113": 0.0, "C114": -0.07}, "gap_eV": {"r²SCAN+rVV10": 2.83, "HSE06-D3(BJ)": 3.65}, "dipole_e_Å": 0.48}, {"state": "the surface after the step", "is": "a minimum", "bonded_neighbours_Å": {"Ga2": "N6 1.80, N23 1.90, N22 1.90", "N6": "Ga2 1.80, Ga26 1.88, Al27 1.83"}, "bader_charges_e": {"Ga2": 1.55, "N6": -1.82}, "gap_eV": {"r²SCAN+rVV10": 2.8, "HSE06-D3(BJ)": 3.61}, "band_edges_from_the_vacuum_eV": {"r²SCAN+rVV10": {"highest_filled": -5.89, "lowest_empty": -3.09}, "HSE06-D3(BJ)": {"highest_filled": -6.3, "lowest_empty": -2.68}}, "dipole_e_Å": 0.32}, {"state": "the leaving gas", "is": "a molecule of CH₄", "lengths_Å": {"C114–H113": 1.09}, "bonded_neighbours_Å": {"H113": "C114 1.09", "C114": "H116 1.09, H113 1.09, H115 1.09, H117 1.09"}, "bader_charges_e": {"H113": -0.01, "C114": 0.02}, "homo_lumo_gap_eV": {"r²SCAN+rVV10": 9.74, "HSE06-D3(BJ)": 10.18}}]}, "structures": {"about": "Positions in Å of the reacting groups and the atoms that hold them, with the vacuum along +z. The slab is periodic in its plane, so two bonded atoms may be printed a cell apart. The minima and saddles are r²SCAN+rVV10's.", "the path's start": "Ga2 4.74 2.49 14.01; N6 4.79 4.47 13.80; N22 3.19 1.94 12.92; N23 6.29 1.86 12.96; Ga26 3.15 5.06 12.99; Al27 6.35 5.08 12.95; H113 4.79 4.78 14.77; C114 4.69 2.07 15.91; H115 3.82 2.53 16.39; H116 4.63 0.99 16.06; H117 5.58 2.44 16.42", "the saddle": "Ga2 4.75 2.59 13.72; N6 4.79 4.49 13.82; N22 3.16 1.91 12.91; N23 6.32 1.84 12.95; Ga26 3.19 5.08 13.04; Al27 6.31 5.09 13.00; H113 4.76 3.74 15.08; C114 4.73 2.65 15.91; H115 3.85 2.94 16.49; H116 4.66 1.56 15.79; H117 5.64 2.83 16.48", "the path's end": "Ga2 4.75 2.69 13.64; N6 4.79 4.49 13.82; N22 3.17 1.91 12.92; N23 6.31 1.84 12.97; Ga26 3.18 5.07 13.05; Al27 6.31 5.09 13.00; H113 4.65 2.88 16.05; C114 4.64 1.83 16.37; H115 3.72 1.66 16.93; H116 4.67 1.10 15.56; H117 5.50 1.66 17.01"}, "run_times": ["relaxations with the learned potential PET-MAD and D3(BJ) (117 atoms): 50 s on 8 vCPUs (AMD EPYC).", "search for the step's paths with the learned potential PET-MAD and D3(BJ) (117 atoms): 1,030 s on 16 vCPUs (AMD EPYC).", "r²SCAN+rVV10 relaxation in our DFT code, with the learned potential PET-MAD choosing the steps, 3 runs (112 to 117 atoms): 61 to 236 s each on 16 vCPUs (AMD EPYC, Intel Xeon).", "r²SCAN+rVV10 single point in our DFT code, with a search for lower electronic states, 7 runs (112 to 117 atoms): 90 to 280 s each on 16 vCPUs (AMD EPYC, AMD EPYC 9R45, Intel Xeon).", "r²SCAN+rVV10 search for saddles and their ends in our DFT code, with the learned potential PET-MAD choosing the steps (117 atoms): 587 s on 16 vCPUs (AMD EPYC).", "r²SCAN+rVV10 relaxation of a molecule in our DFT code, with the learned potential PET-MAD choosing the steps (5 atoms): 14 s on 8 vCPUs (AMD EPYC).", "r²SCAN+rVV10 single point of a molecule in our DFT code, with a search for lower electronic states (5 atoms): 37 s on 8 vCPUs (Intel Xeon).", "rev-vdW-DF2 single point of a molecule in our DFT code, with a search for lower electronic states (5 atoms): 31 s on 8 vCPUs (Intel Xeon).", "RPBE single point of a molecule in our DFT code, with a search for lower electronic states (5 atoms): 14 s on 8 vCPUs (Intel Xeon).", "HSE06-D3(BJ) single point of a molecule in our DFT code, with a search for lower electronic states (5 atoms): 39 s on 8 vCPUs (AMD EPYC).", "ωB97M-V single point of a molecule in our DFT code, with a search for lower electronic states (5 atoms): 53 s on 8 vCPUs (AMD EPYC).", "rev-vdW-DF2 single point in our DFT code, with a search for lower electronic states (117 atoms): 151 s on 16 vCPUs (Intel Xeon).", "RPBE single point in our DFT code, with a search for lower electronic states (117 atoms): 132 s on 16 vCPUs (Intel Xeon).", "HSE06-D3(BJ) single point in our DFT code, with a search for lower electronic states (117 atoms): 1,323 s on 16 vCPUs (Intel Xeon).", "ωB97M-V single point in our DFT code, with a search for lower electronic states (117 atoms): 4,150 s on 16 vCPUs (Intel Xeon).", "rev-vdW-DF2 single points on 3 structures in our DFT code, with a search for lower electronic states (117 atoms): 320 s on 16 vCPUs (AMD EPYC).", "RPBE single points on 3 structures in our DFT code, with a search for lower electronic states (117 atoms): 223 s on 16 vCPUs (AMD EPYC).", "HSE06-D3(BJ) single points on 3 structures in our DFT code, with a search for lower electronic states (117 atoms): 3,585 s on 16 vCPUs (Intel Xeon).", "ωB97M-V single points on 3 structures in our DFT code, with a search for lower electronic states (117 atoms): 8,344 s on 16 vCPUs (AMD EPYC).", "r²SCAN+rVV10 force constants by finite differences in our DFT code, 4 runs (112 to 117 atoms): 1,141 to 1,817 s each on 16 vCPUs (AMD EPYC, Intel Xeon).", "r²SCAN+rVV10 force constants by finite differences in our DFT code (5 atoms): 143 s on 8 vCPUs (AMD EPYC)."]}